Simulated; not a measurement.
{"formula": "AlAs", "space_group": "F-43m", "property": "a dopant's or impurity's charge states, levels and formation energy", "of": {"defect": "interstitial Ar"}, "series": ["Guests between the atoms in AlAs (F-43m)", "Ar between the atoms in different crystals"], "results": {"r²SCAN": {"method": {"name": "r²SCAN supercell at one k-point, searched from several starting structures in PBEsol, corrected for its size, and set against HSE06's band edges, with the energies of the states that are stable or nearly so from a larger supercell of 128 atoms", "program": "VASP 6.6.1 for the supercells and the alignment of the band edges, and our DFT code for the host's permittivities, gap in HSE06 and competing phases, with our own scripts for the search, the relaxations and the size correction", "known_error": "As it's run here, against 10 measured levels of interstitials (all in Si or Ge), this method was 0.08 eV off on average, or 7% of the gap (18% at worst), where guessing mid-gap is 27% off. Any that it didn't find in the gap (2) count as at its edge. That passed our mark. The tests of the method as it's run here weren't blind: the calculation, and our rules for which values count, were refined after results on those cases had been seen, though nothing was fitted to them. Formation energies were checked only for 8 interstitial 3d metals in Si, and were 0.43 eV (16%) from measured ones on average, and mostly too low.", "formation_energies": "They are VASP's, all lowered by 0.03 eV, which is our DFT code's difference from it on single points at a charge of 0, each with its own elements. That is because VASP's PAW files here are lighter."}, "values": {"host_band_gap_in_HSE06_eV": 2.09, "stable_charges": [0], "transition_levels": [], "formation_energy_with_fermi_level_at_valence_band_top_eV": {"0": 4.68}, "formation_energy_with_fermi_level_in_mid_gap_eV": 4.68, "growth_for_these_energies": {"favours_the_defect": "most", "chemical_potentials_from_elements_at_0_K_eV": {"Ar": 0.0}, "in_equilibrium_with": ["elemental Ar"]}}, "bader_charges": {"method": "Bader's partition of r²SCAN's density in our DFT code, on VASP's structures and spins, in units of e. They are usually much smaller than formal charges.", "by_the_cell's_charge": {"0": {"guest": -0.25, "nearest_neighbours": [{"element": "Al", "count": 4, "mean_charge": 2.07, "in_the_perfect_crystal": 2.11}, {"element": "As", "count": 6, "mean_charge": -2.05, "in_the_perfect_crystal": -2.11}]}}}, "second_code": {"method": "Our DFT code repeated the stable states in r²SCAN as single points on VASP's structures and spins, with its own PAW files and its own energies of the elements. It then searched each for a lower electronic state, with the spin free and the atoms held. The structures, the band edges, any change in a larger supercell and any hydrogen-like estimate are taken from the first calculation, so those aren't checked.", "formation_energy_from_the_elements_in_mid_gap": {"VASP_eV": 4.7, "dft_eV": 4.68, "difference_as_percent": -0.5}, "search_by_charge": {"0": "It found no state more than 0.05 eV lower."}}}, "HSE06": {"method": {"name": "HSE06 supercell at one k-point, with the atoms relaxed from where r²SCAN left them after a search in PBEsol, and corrected for its size, with r²SCAN's changes of energy in a larger supercell of 128 atoms", "program": "Our DFT code, after the semilocal runs in VASP 6.6.1, with our own scripts for the search, the relaxations and the size correction", "known_error": "As it's run here, against 9 measured levels of interstitials (all in Si or Ge), this method was 0.13 eV off on average, or 12% of the gap (28% at worst), where guessing mid-gap is 26% off. Any that it didn't find in the gap (2) count as at its edge. That missed our pass mark, since it lacked over a fifth of the levels. It gave no value for 1 more. The tests of the method as it's run here weren't blind: the calculation, and our rules for which values count, were refined after results on those cases had been seen, though nothing was fitted to them."}, "values": {"host_band_gap_eV": 2.09, "stable_charges": [0], "transition_levels": []}}, "DD-RSH-CAM": {"method": {"name": "DD-RSH-CAM supercell at one k-point, with the atoms relaxed from where r²SCAN left them after a search in PBEsol, and corrected for its size, with r²SCAN's changes of energy in a larger supercell of 128 atoms", "program": "Our DFT code, after the semilocal runs in VASP 6.6.1, with our own scripts for the search, the relaxations and the size correction", "known_error": "As it's run here, against 9 measured levels of interstitials (all in Si or Ge), this method was 0.23 eV off on average, or 20% of the gap (54% at worst), and mostly too high, where guessing mid-gap is 26% off. Any that it didn't find in the gap (2) count as at its edge. That missed our pass mark, since it lacked over a fifth of the levels. It gave no value for 1 more. The tests of the method as it's run here weren't blind: the calculation, and our rules for which values count, were refined after results on those cases had been seen, though nothing was fitted to them."}, "values": {"host_band_gap_eV": 2.23, "stable_charges": [0], "transition_levels": []}}}, "agreement": "The functionals r²SCAN, HSE06 and DD-RSH-CAM agree that this defect stays neutral, with no donor or acceptor level. These results aren't independent: the hybrids start from r²SCAN's structures and spins, or from each other's, and try no other charge, and r²SCAN takes HSE06's band edges.", "formation_energy_from_the_elements_in_mid_gap": {"about": "The guest comes from its element at 0 K, and any atom that it replaces returns to its own, so no compound limits their chemical potentials. The Fermi level is in the middle of HSE06's gap, and each method has its own lowest charge there. The elements have r²SCAN's structures and magnetic orders in each method, but for weak moments and moves worth under 0.05 eV, and any change that r²SCAN found in a larger supercell is added in each. Unless it's noted otherwise, the r²SCAN and rev-vdW-DF2 values are VASP's, shifted by our DFT code's difference from it on single points in r²SCAN. The HSE06 value comes from the same code and supercells as its levels, with no dispersion forces. The rev-vdW-DF2 value comes from single points in VASP on r²SCAN's structures and spins, at each charge within 0.5 eV of the lowest in r²SCAN. HSE06's and rev-vdW-DF2's formation energies haven't been checked against measurements.", "r²SCAN": {"program": "VASP, shifted towards our DFT code", "charge": 0, "energy_eV": 4.68}, "HSE06": {"program": "our DFT code", "charge": 0, "energy_eV": 4.68, "by_charge_with_fermi_level_at_valence_band_top_eV": {"0": 4.68}}, "rev-vdW-DF2": {"program": "VASP, shifted towards our DFT code", "charge": 0, "energy_eV": 4.26}, "agreement": {"on_the_sign": "they agree", "spread_eV": 0.42, "spread_as_percent_of_the_mean_size": 9}}, "explaining_quantities": {"about": "These are for the first supercell, and the charges that came out stable, except those whose energy is only an estimate. Each functional relaxes from the last one's structure, and stops once it's predicted to gain under 8 meV more (16 in r²SCAN, after its first step), so distances may be a few hundredths of an Å off its own minimum, or still the last one's. One k-point can split bonds that should be equal, by as much as 6% for a soft centre in a narrow gap, and so a splitting of that size doesn't show a real distortion. A guest's move off its site may be false too. Orbitals are Kohn–Sham ones at the supercell's one k-point, which misses the band edges, and count from that functional's own valence-band top with no correction for the cell's charge, so they aren't transition levels. The nearest atoms needn't all be bonded.", "host_band_edges_on_r²SCAN's_structure_with_the_mean_potentials_aligned": {"r²SCAN": {"valence_band_top_eV": 0.0, "conduction_band_bottom_eV": 1.81}, "HSE06": {"valence_band_top_eV": -0.24, "conduction_band_bottom_eV": 1.85}}, "host_static_permittivity_in_r²SCAN_principal_values": [10.2, 10.2, 10.2], "r²SCAN": {"moments_and_shares": "within VASP's atomic spheres", "by_charge": {"0": {"no_atom_moved_in_this_functional": true, "nearest_atoms_Å": {"Al": [2.59, 2.59, 2.59, 2.6], "As": [2.93, 2.93, 2.93, 2.93, 2.93, 2.93]}, "largest_move_of_a_host_atom_Å": 0.14, "the_cell's_moment_μB": 0, "highest_filled_orbital": {"eV": -0.04, "percent_on_the_guest": 1}, "lowest_empty_orbital": {"eV": 2.35, "percent_on_the_guest": 0}}}}, "HSE06": {"moments_and_shares": "Hirshfeld's and Voronoi's, in our DFT code", "by_charge": {"0": {"no_atom_moved_in_this_functional": true, "nearest_atoms_Å": {"Al": [2.59, 2.59, 2.59, 2.6], "As": [2.93, 2.93, 2.93, 2.93, 2.93, 2.93]}, "largest_move_of_a_host_atom_Å": 0.14, "the_cell's_moment_μB": 0, "highest_filled_orbital": {"eV": -0.09, "percent_on_the_guest": 1}, "lowest_empty_orbital": {"eV": 2.67, "percent_on_the_guest": 1}}}}, "DD-RSH-CAM": {"moments_and_shares": "Hirshfeld's and Voronoi's, in our DFT code", "by_charge": {"0": {"nearest_atoms_Å": {"Al": [2.58, 2.58, 2.58, 2.59], "As": [2.93, 2.93, 2.94, 2.94, 2.94, 2.94]}, "largest_move_of_a_host_atom_Å": 0.13, "the_cell's_moment_μB": 0, "highest_filled_orbital": {"eV": -0.11, "percent_on_the_guest": 1}, "lowest_empty_orbital": {"eV": 2.79, "percent_on_the_guest": 1}}}}}, "structure": {"host": {"relaxed_in": "r²SCAN", "relaxed_by": "our DFT code", "cell": {"a": 5.679}, "sites": [["Al", "4a", 0, 0, 0], ["As", "4c", 0.25, 0.25, 0.25]], "starting_structure": "a measured one from the Crystallography Open Database"}, "defect_in_r²SCAN": {"supercell_vectors_Å": [[-8.518, 0.0, 8.518], [0.0, 8.518, 8.518], [-8.518, 8.518, 0.0]], "the_16_nearest_atoms_from_the_guest_by_charge_Å": {"0": [["Al", 1.49, 1.5, 1.49], ["Al", -1.5, -1.49, 1.49], ["Al", -1.49, 1.49, -1.5], ["Al", 1.5, -1.5, -1.5], ["As", 0.0, 0.0, 2.93], ["As", 2.93, 0.0, 0.0], ["As", 0.0, -0.01, -2.93], ["As", -2.93, 0.0, 0.0], ["As", 0.0, -2.93, 0.0], ["As", 0.0, 2.93, 0.0], ["Al", 4.28, -1.43, 1.43], ["Al", -1.43, 4.28, 1.43], ["Al", 1.42, -1.43, 4.28], ["Al", -1.43, 1.42, 4.28], ["Al", 4.28, 1.42, -1.43], ["Al", -4.28, 1.42, 1.42]]}}}, "notes": {"on all the methods": ["Charges from +2 to −2 were calculated, in a supercell of 54 atoms whose images lie 12.0 Å apart. There, at one mean-value k-point, away from Γ, VASP relaxed 36 defect structures with PBEsol, and then, with r²SCAN, the best at each charge that the defect held. A relaxation stops, often at its first step in the second functional, once it is predicted to gain under 4 meV more in the first or 8 meV in the second (16 after its first step), and that gain is counted. One that runs out of steps may have up to 50 meV left. The size correction (after Kumagai and Oba) uses a static permittivity of 10.3. Of the structures in PBEsol, 24 began from random places, at a charge of 0. An earlier best structure at each such charge was also relaxed further in PBEsol, towards a tolerance of 0.2 meV. Where PBEsol left other forms near the best there, the lowest few were relaxed in r²SCAN too. That stage found no clearly lower state that is counted.", "Only its likeliest places and some random ones were calculated, so a lower one may have been missed.", "A guest that takes a host atom's site, and leaves that atom between the others, can count as this defect too, but the search often misses such forms. The values aren't compared with those of the two as separate defects, which may cost less.", "Only the nearest neighbours are listed, so longer bonds may be left out.", "Every value leaves out spin–orbit coupling, which in r²SCAN narrows the host's gap by 0.09 eV (5%).", "The host was relaxed with its symmetry kept. On a coarser k-mesh that both codes took, VASP's gap with the supercell's PAW files differs from our DFT code's in HSE06 by +0.011 eV (+0.5%), and in DD-RSH-CAM by +0.055 eV (+2.5%). The conduction-band bottom is set by our DFT code's gap, so depths below it from VASP's cells would change by as much against VASP's own.", "DD-RSH-CAM's share of exact exchange comes from the electronic permittivity in r²SCAN, and wasn't made self-consistent. Fitted to the screening in the random-phase approximation on r²SCAN's bands, its inverse range is 1.19 Å⁻¹.", "The search can still miss a lower structure. In 91 settled defects of a random sample, twelve further random starting structures at each charge that they held lowered the least energy at some Fermi level by over 0.1 eV in 11, in r²SCAN's first supercell. The median of those falls was 0.4 eV (17% of the gap), and the largest 1.9 eV. Counting unstable charges too, 27 of 424 states fell by over 0.1 eV. This record's search had one more round than was tested there, and how often that still misses a structure wasn't measured.", "To scale any error here, 0.1 eV is 4.8% of this crystal's gap in HSE06. The tests and other runs of ours that the methods' notes cite mostly used earlier builds of the programs."], "on r²SCAN": ["Aligned by the mean electrostatic potential, HSE06's valence-band top lies 0.24 eV below r²SCAN's, and its conduction-band bottom 0.05 eV above r²SCAN's, whose gap is 1.81 eV with the supercell's settings. Unless it is said below, a deep level stays put while those edges move, so its depth changes by that edge's shift.", "With r²SCAN, VASP also relaxed the states that are stable or nearly so in a larger supercell, of 128 atoms whose images lie 16.1 Å apart, and corrected them likewise. That changed their energies by −0.07 eV at 0. The results include those changes, while the structures are the first cell's. Any other charge takes the change of the nearest one that was repeated. Counting from the valence-band top, the first cell alone gave no level in the gap.", "The defect is neutral at every Fermi level, with no level in the gap.", "At a charge of 0, it has 4 Al at 2.59 Å and 6 As at 2.93 Å.", "The chemical potentials rest on energies at 0 K in r²SCAN, by our DFT code, of the elements, the host and any competing phases, each relaxed within its symmetry and searched for lower magnetic states in small cells. Those phases were picked from lists of known and predicted crystals by earlier calculations and learned potentials' estimates, so one may have been missed. Unmeasured cells that seem to be only the host with a little of the guest weren't counted."], "on HSE06": ["Our DFT code then relaxed the perfect cell and one of the defect's structures in HSE06, on the same lattice. The perfect cell's atoms hardly moved. The valence-band top is the perfect cell's highest level, moved by HSE06's step from its k-point to the true top, and the gap of 2.1 eV is HSE06's by our DFT code.", "At each structure's end our DFT code searched for a lower electronic state, with the net spin free. The atoms were held in that search, so it can miss a state that is lower only once they have moved. For the states that count it found none more than 0.03 eV lower.", "With r²SCAN, VASP also relaxed the states that are stable or nearly so in a larger supercell, of 128 atoms whose images lie 16.1 Å apart, and corrected them likewise. That changed their energies by −0.07 eV at 0. HSE06 wasn't run in that cell, and its energies at those charges are given the same changes. Any other charge takes the change of the nearest one that was repeated.", "The defect is neutral at every Fermi level, with no level found in the gap. No positive state was found to be stable in the gap. No negative state was found to be stable in the gap.", "Counting from the valence-band top, the study from r²SCAN's energies, in the same gap, has no level in the gap.", "At a charge of 0, it has 4 Al at 2.59 Å and 6 As at 2.93 Å.", "The defect's own relaxation in HSE06 gained 0.00 eV at 0."], "on DD-RSH-CAM": ["Our DFT code then relaxed the perfect cell and one of the defect's structures in DD-RSH-CAM, on the same lattice. The perfect cell's atoms hardly moved. The valence-band top is the perfect cell's highest level, moved by DD-RSH-CAM's step from its k-point to the true top, and the gap of 2.2 eV is DD-RSH-CAM's by our DFT code. DD-RSH-CAM's share of exact exchange falls from 100% at short range to 12% at long range, which is the inverse of the crystal's electronic permittivity, and is half way between at 0.4 Å.", "At each structure's end our DFT code searched for a lower electronic state, with the net spin free. The atoms were held in that search, so it can miss a state that is lower only once they have moved. For the states that count it found none more than 0.03 eV lower.", "With r²SCAN, VASP also relaxed the states that are stable or nearly so in a larger supercell, of 128 atoms whose images lie 16.1 Å apart, and corrected them likewise. That changed their energies by −0.07 eV at 0. DD-RSH-CAM wasn't run in that cell, and its energies at those charges are given the same changes. Any other charge takes the change of the nearest one that was repeated.", "The defect is neutral at every Fermi level, with no level found in the gap. No positive state was found to be stable in the gap. No negative state was found to be stable in the gap.", "Counting from the valence-band top, the study from r²SCAN's energies, in HSE06's gap of 2.1 eV, has no level in the gap.", "At a charge of 0, it has 4 Al at 2.58 Å and 6 As at 2.94 Å.", "The defect's own relaxation in DD-RSH-CAM gained 0.00 eV at 0."]}, "run_times": ["HSE06 single point, with a search for lower states, in our DFT code (54 atoms): 132 s on 8 vCPUs (AMD EPYC).", "HSE06 relaxation, with a search for lower states, in our DFT code, 2 runs (54 to 55 atoms): 67 to 294 s each on 8 vCPUs (AMD EPYC, Intel Xeon).", "HSE06 band edges of the host in our DFT code (2 atoms): 9 s on 16 vCPUs (Intel Xeon).", "DD-RSH-CAM single point, with a search for lower states, in our DFT code (54 atoms): 579 s on 8 vCPUs (Intel Xeon).", "DD-RSH-CAM relaxation, with a search for lower states, in our DFT code, 2 runs (54 to 55 atoms): 252 to 266 s each on 8 vCPUs (AMD EPYC, Intel Xeon).", "DD-RSH-CAM band edges of the host in our DFT code (2 atoms): 17 s on 16 vCPUs (Intel Xeon).", "HSE06 single point of a reference in our DFT code (1 atoms): 5 s on 8 vCPUs (AMD EPYC).", "r²SCAN single point, with a search for lower states, in our DFT code, 2 runs (54 to 55 atoms): 31 to 34 s each on 8 vCPUs (AMD EPYC).", "r²SCAN single point of a reference in our DFT code (1 atoms): 6 s on 8 vCPUs (Intel Xeon)."]}